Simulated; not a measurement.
{"material": "amorphous Hf₀.₉Y₀.₁O₁.₉₅ on GaN", "family": "amorphous insulators on GaN and silicon carbide", "design": {"channel": "GaN", "host": "Hf", "guest": "Y", "share": 0.1, "nitrogen": 0}, "what": "one cell of amorphous Hf₀.₉Y₀.₁O₁.₉₅", "formula": "Hf32Y4O70", "method": "Quenched from the melt with the learned potential PET-MAD, which also gave the vibrations, and relaxed with its cell in r²SCAN (our DFT code). The gap with vibrations is from one snapshot, so its difference from the gap at rest is noisy. A gap is at Γ. It passes over one filled level for every 20 anions, and up to as many empty ones that are spread over fewer than ten atoms. The optical permittivity is from r²SCAN in VASP.", "check_against_measurements": {"summary": "Barriers for holes were compared with 18 photoemission values from three groups, mostly of simple oxides on GaN. A change of insulator within one group's values was 0.63 eV off, against 1.03 eV for predicting no change, but among the metal oxides alone it was hardly better than predicting no change. Barriers for electrons failed the same check (1.6 eV off, no better than no change), and oxynitrides, the interface's own dipole and the other properties are unchecked.", "properties": {"barrier for holes": {"bar": "missed, with an error in a change of 0.63 eV, where 0.5 was allowed and predicting no change gives 1.03", "least_change_taken_as_resolved": "0.65 eV"}}, "failed": {"barrier for electrons": "an error in a change of 1.63 eV, against a bar of 0.50 and 1.60 for predicting no change"}}, "caveats": ["The hybrid's gaps of these glasses can miss those of real films by about 2 eV either way. Silica's is 9.9 eV against a measured 8.9 (Afanas'ev and Stesmans, 2000), and MgO's barriers on GaN are 2.3 eV for holes and 0.1 for electrons, against a measured 1.2 and 2.8 (Supardan and colleagues, 2019)."], "caution": "Some of these results are doubtful; see the notes after them.", "quench_ps": 13.8, "partly_crystallised": false, "density_g_cm3": 8.332, "optical_permittivity_zz": 3.951, "gap_ev": {"r2scan": 4.559, "hse06": 5.636, "dielectric_dependent_pbe0": 6.42, "dielectric_dependent_pbe0_with_vibrations": 6.228}, "cations": {"Hf": {"anions_around": 6.25, "median_bond_angstrom": 2.108}, "Y": {"anions_around": 7.25, "median_bond_angstrom": 2.301}}, "largest_force_left_ev_angstrom": 0.036, "structure_from_learned_potential": {"lattice_angstrom": [[11.3, 0.0, 0.0], [0.0, 11.3, 0.0], [0.0, 0.0, 11.3]], "sites_fractional": [["O", 0.6788, 0.9626, 0.1281], ["Y", 0.6226, 0.0797, 0.9625], ["O", 0.1694, 0.4604, 0.7945], ["O", 0.5165, 0.5615, 0.8279], ["Hf", 0.8188, 0.6389, 0.7838], ["Hf", 0.072, 0.4836, 0.2157], ["Hf", 0.9909, 0.542, 0.4922], ["Hf", 0.1108, 0.5797, 0.9355], ["Hf", 0.1735, 0.0536, 0.6733], ["Hf", 0.5122, 0.8495, 0.454], ["O", 0.462, 0.0476, 0.081], ["O", 0.1478, 0.4366, 0.5354], ["O", 0.7286, 0.54, 0.2274], ["O", 0.2325, 0.1528, 0.535], ["O", 0.8093, 0.1058, 0.9857], ["O", 0.7233, 0.4261, 0.015], ["O", 0.1643, 0.4361, 0.0227], ["Hf", 0.4926, 0.9343, 0.7129], ["O", 0.5006, 0.0976, 0.6121], ["O", 0.1079, 0.9073, 0.7682], ["O", 0.9595, 0.9083, 0.0943], ["O", 0.5414, 0.014, 0.3634], ["O", 0.837, 0.72, 0.1623], ["Hf", 0.959, 0.9778, 0.4305], ["O", 0.1467, 0.3232, 0.2551], ["O", 0.6757, 0.2745, 0.6395], ["O", 0.5055, 0.3254, 0.1051], ["O", 0.2491, 0.5424, 0.2164], ["O", 0.4755, 0.7693, 0.6096], ["O", 0.6809, 0.7384, 0.7075], ["O", 0.9546, 0.1784, 0.147], ["O", 0.163, 0.6857, 0.778], ["Hf", 0.5483, 0.4103, 0.9612], ["Hf", 0.5223, 0.9327, 0.1971], ["Hf", 0.1411, 0.2845, 0.4323], ["O", 0.4683, 0.5633, 0.0507], ["O", 0.0112, 0.6171, 0.3273], ["O", 0.825, 0.0702, 0.3366], ["O", 0.2247, 0.1611, 0.8234], ["Hf", 0.8494, 0.0286, 0.1414], ["O", 0.0724, 0.9454, 0.3033], ["Hf", 0.8946, 0.2488, 0.3019], ["O", 0.3176, 0.9529, 0.7379], ["O", 0.1943, 0.7821, 0.227], ["O", 0.6236, 0.2625, 0.8804], ["O", 0.1275, 0.6708, 0.5426], ["O", 0.4068, 0.3427, 0.8607], ["Hf", 0.7413, 0.4209, 0.5519], ["Hf", 0.3282, 0.0831, 0.9639], ["O", 0.0321, 0.1532, 0.6755], ["Y", 0.6272, 0.3756, 0.2526], ["Hf", 0.8299, 0.5705, 0.0695], ["Hf", 0.5394, 0.6931, 0.9542], ["O", 0.1176, 0.9296, 0.5312], ["O", 0.4602, 0.4611, 0.3078], ["Hf", 0.2398, 0.9098, 0.3637], ["Hf", 0.8851, 0.2329, 0.7038], ["O", 0.5312, 0.2526, 0.4195], ["Hf", 0.2552, 0.8287, 0.8569], ["O", 0.3792, 0.5526, 0.5945], ["O", 0.2773, 0.2301, 0.0421], ["Hf", 0.7702, 0.9074, 0.6898], ["Y", 0.6733, 0.1252, 0.4853], ["O", 0.9077, 0.3792, 0.6025], ["O", 0.6359, 0.9263, 0.5662], ["O", 0.7155, 0.6608, 0.9492], ["Hf", 0.2164, 0.5568, 0.6497], ["Hf", 0.7734, 0.6845, 0.3256], ["O", 0.2491, 0.6924, 0.9938], ["O", 0.478, 0.7893, 0.0959], ["Hf", 0.328, 0.6891, 0.1586], ["O", 0.0096, 0.163, 0.4183], ["O", 0.8911, 0.8062, 0.7813], ["Hf", 0.4345, 0.4118, 0.4751], ["Hf", 0.034, 0.7913, 0.6547], ["O", 0.8041, 0.0803, 0.6397], ["Hf", 0.2364, 0.3238, 0.8921], ["Hf", 0.554, 0.6126, 0.6641], ["Hf", 0.3925, 0.1289, 0.4481], ["O", 0.7459, 0.2391, 0.1804], ["O", 0.5846, 0.5061, 0.5168], ["O", 0.7568, 0.3075, 0.4069], ["O", 0.3624, 0.9457, 0.4995], ["Hf", 0.0093, 0.7873, 0.208], ["O", 0.3167, 0.2954, 0.3892], ["O", 0.2406, 0.9385, 0.9882], ["Hf", 0.5151, 0.236, 0.7314], ["O", 0.8992, 0.8708, 0.5649], ["O", 0.8136, 0.5704, 0.4633], ["O", 0.9865, 0.3972, 0.3729], ["O", 0.4412, 0.8041, 0.848], ["Hf", 0.8461, 0.2817, 0.0263], ["O", 0.6264, 0.7746, 0.3405], ["O", 0.306, 0.0571, 0.3061], ["O", 0.4083, 0.3163, 0.6229], ["O", 0.0322, 0.6271, 0.0969], ["O", 0.8913, 0.8275, 0.3441], ["O", 0.9112, 0.2906, 0.8633], ["O", 0.7144, 0.5152, 0.7059], ["Y", 0.3301, 0.3608, 0.1935], ["O", 0.9316, 0.5667, 0.9064], ["O", 0.9255, 0.4159, 0.1304], ["O", 0.4634, 0.0915, 0.8407], ["O", 0.6446, 0.9562, 0.8115], ["O", 0.9471, 0.6223, 0.6556], ["O", 0.3966, 0.8157, 0.3071]]}, "structure_after_r2scan": {"lattice_angstrom": [[11.517, -0.001, 0.187], [-0.001, 11.117, 0.038], [0.187, 0.038, 11.191]], "sites_fractional": [["O", 0.6798, 0.9584, 0.1268], ["Y", 0.6249, 0.0821, 0.9645], ["O", 0.1754, 0.4594, 0.7944], ["O", 0.5172, 0.559, 0.8273], ["Hf", 0.8189, 0.635, 0.7859], ["Hf", 0.0742, 0.4836, 0.2123], ["Hf", 0.991, 0.5469, 0.4917], ["Hf", 0.1083, 0.5803, 0.9343], ["Hf", 0.1732, 0.0554, 0.6821], ["Hf", 0.503, 0.8505, 0.4551], ["O", 0.4642, 0.0412, 0.0832], ["O", 0.142, 0.4379, 0.5365], ["O", 0.7248, 0.5437, 0.2327], ["O", 0.2307, 0.1564, 0.5396], ["O", 0.8099, 0.1037, 0.983], ["O", 0.7202, 0.4202, 0.0244], ["O", 0.1564, 0.4343, 0.0242], ["Hf", 0.4952, 0.9343, 0.7187], ["O", 0.4996, 0.0949, 0.6092], ["O", 0.109, 0.9077, 0.7795], ["O", 0.964, 0.912, 0.095], ["O", 0.5347, 0.0157, 0.363], ["O", 0.8415, 0.7198, 0.1638], ["Hf", 0.9515, 0.9804, 0.4397], ["O", 0.1497, 0.3209, 0.2552], ["O", 0.6777, 0.267, 0.6316], ["O", 0.5073, 0.3145, 0.103], ["O", 0.248, 0.5413, 0.218], ["O", 0.4762, 0.7692, 0.6146], ["O", 0.6804, 0.7364, 0.7089], ["O", 0.9552, 0.1778, 0.1411], ["O", 0.1623, 0.6869, 0.7773], ["Hf", 0.551, 0.4053, 0.9597], ["Hf", 0.5267, 0.925, 0.1991], ["Hf", 0.1401, 0.2846, 0.4333], ["O", 0.4667, 0.5562, 0.0503], ["O", 0.0163, 0.6234, 0.3267], ["O", 0.8275, 0.0735, 0.3354], ["O", 0.2283, 0.1612, 0.8296], ["Hf", 0.8467, 0.0267, 0.142], ["O", 0.0704, 0.9428, 0.3148], ["Hf", 0.8991, 0.2519, 0.2985], ["O", 0.3202, 0.954, 0.7401], ["O", 0.1949, 0.7881, 0.2254], ["O", 0.6257, 0.2621, 0.8722], ["O", 0.1271, 0.6761, 0.5417], ["O", 0.411, 0.3412, 0.8609], ["Hf", 0.7418, 0.4225, 0.5466], ["Hf", 0.3332, 0.0818, 0.9714], ["O", 0.0338, 0.157, 0.6859], ["Y", 0.6288, 0.3715, 0.2453], ["Hf", 0.8265, 0.5691, 0.0732], ["Hf", 0.5392, 0.6894, 0.9551], ["O", 0.1104, 0.9351, 0.5431], ["O", 0.4641, 0.4667, 0.3019], ["Hf", 0.2362, 0.9127, 0.367], ["Hf", 0.8838, 0.2302, 0.6944], ["O", 0.5314, 0.2552, 0.4109], ["Hf", 0.2561, 0.8284, 0.8597], ["O", 0.3768, 0.5545, 0.5911], ["O", 0.282, 0.2323, 0.0469], ["Hf", 0.7682, 0.9019, 0.68], ["Y", 0.6716, 0.1244, 0.4744], ["O", 0.9045, 0.3782, 0.5947], ["O", 0.6352, 0.923, 0.5612], ["O", 0.7122, 0.6554, 0.953], ["Hf", 0.2144, 0.558, 0.6453], ["Hf", 0.7675, 0.6918, 0.3264], ["O", 0.2506, 0.6868, 0.9919], ["O", 0.4776, 0.7844, 0.0978], ["Hf", 0.3245, 0.6906, 0.1594], ["O", 0.0067, 0.1664, 0.4203], ["O", 0.8849, 0.8069, 0.7824], ["Hf", 0.4366, 0.4178, 0.4706], ["Hf", 0.0351, 0.7935, 0.6619], ["O", 0.8208, 0.0712, 0.6083], ["Hf", 0.2422, 0.3249, 0.8955], ["Hf", 0.5563, 0.6119, 0.6637], ["Hf", 0.3913, 0.1333, 0.4516], ["O", 0.747, 0.2286, 0.1777], ["O", 0.5869, 0.5073, 0.5146], ["O", 0.7578, 0.3123, 0.3986], ["O", 0.3556, 0.9455, 0.5016], ["Hf", 0.011, 0.7912, 0.2115], ["O", 0.3166, 0.303, 0.3931], ["O", 0.2442, 0.9366, 0.9945], ["Hf", 0.517, 0.2341, 0.728], ["O", 0.9004, 0.8512, 0.5617], ["O", 0.8162, 0.5786, 0.465], ["O", 0.9899, 0.4004, 0.3715], ["O", 0.4434, 0.806, 0.8536], ["Hf", 0.8482, 0.2795, 0.0245], ["O", 0.6194, 0.7814, 0.3332], ["O", 0.3006, 0.0642, 0.3114], ["O", 0.4135, 0.3136, 0.6184], ["O", 0.037, 0.6314, 0.0964], ["O", 0.8801, 0.8387, 0.339], ["O", 0.895, 0.2953, 0.8532], ["O", 0.7143, 0.513, 0.7048], ["Y", 0.3341, 0.3604, 0.1963], ["O", 0.9301, 0.5671, 0.9101], ["O", 0.9227, 0.4149, 0.1362], ["O", 0.4661, 0.0896, 0.8435], ["O", 0.65, 0.9654, 0.8049], ["O", 0.9518, 0.617, 0.6623], ["O", 0.3915, 0.8134, 0.3112]]}, "notes_on_the_results": {"known_limit": "Against 12 measured cases on GaN and SiC, ten of this method's conduction edges were within about 0.8 eV, as often high as low. MgO's was about 3 eV too low, and that of an oxide of Al and Ti 1.5 eV too high. So a change in the barrier for electrons between insulators was no better than predicting none. "}, "run_times": ["r²SCAN and HSE06 on the channel's crystal in our DFT code (4 atoms): 11 s on 16 vCPUs (Intel Xeon).", "melt, quench and vibrations of the glass with PET-MAD, 6 runs (106 atoms): 2,317 to 2,906 s each on 4 vCPUs (AMD EPYC).", "r²SCAN relaxation of the glass in our DFT code, 6 runs (106 atoms): 122 to 735 s each on 16 vCPUs (AMD EPYC, Intel Xeon).", "levels of the glass in our DFT code, once with HSE06 and twice with dielectric-dependent PBE0, 6 runs (106 atoms): 489 to 1,132 s each on 16 vCPUs (AMD EPYC, Intel Xeon).", "melt and quench of the insulator on the channel with PET-MAD, 10 runs (283 atoms): 680 to 2,618 s each on 16 vCPUs (AMD EPYC, Intel Xeon).", "r²SCAN relaxation of the stack in our DFT code, 10 runs (373 atoms): 371 to 1,405 s each on 16 vCPUs (AMD EPYC, Intel Xeon)."]}